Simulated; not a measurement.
{"subject": "A step of wet etching: the Si–N bond of Si(NH₂)F₂–NHSiH₃, attacked in water by H₃O⁺ (hydrolysis), with 3 further water molecules", "context": "The cluster is a free molecule that stands for one site of silicon nitride, with no lattice to hold it. The etchant is met in acid baths. Clusters and etchants are crossed systematically, so this needn't be a workable etch, and one step's rate isn't a film's etch rate.", "cluster_smiles": "N[Si:1](F)(F)[NH:2][SiH3]", "etchant_smiles": "[OH3+:3]", "numbered_atoms": "1 is the centre, 2 leaves it, and 3 or an atom like it attacks. Protons on N, O, S and halogens are free to move, so the names are of the starting forms.", "total_charge": 1, "method": {"search": "A learned potential (OrbMol-v2), with a correction for the solvent that we fitted to DFT, searched at random for the complexes, intermediates and saddles, with protons passing directly or by way of the other molecules. It kept only paths on which the named etchant breaks the named bond, though a water may bind the centre too, and which leave the cluster's other bonds whole. So an attack by another of the molecules, on another bond or on a capping group may be faster. Most of that search ran on a quicker network that we taught to copy the potential, which then refined the lowest. All structures are closed shells, so no path by way of radicals, or of the solid's own electrons and holes, was searched.", "structures_and_vibrations": "B3LYP-D4 in PySCF, in a C-PCM continuum of water with SMD's radii (but at least 2 Å for metals), then converged the lowest candidates, followed each saddle downhill to both its ends by relaxations in short steps, and gave the vibrations, by differences of its forces. Its basis is def2-SVP on H to F, and def2-TZVP on heavier atoms without the main groups' f functions, with diffuse functions on N, chalcogens and halogens. Every structure, vibration and energy here is from DFT or beyond. ", "energies": "Final energies are single points by PySCF, in the def2-TZVPD basis with density fitting, in SMD's continuum of water at 25 °C, with SMD18's radii for Br and I and at least 2 Å for each metal. Elements past Kr have def2's scalar-relativistic core potentials, and there is no other relativity, no spin–orbit coupling and no counterpoise correction. The second continuum is C-PCM, with 1.2 times the van der Waals radii (1.32 Å for H, and at least 2.4 Å for metals) and no surface tensions. The values in a vacuum are on the same structures. There most ions with two or more negative charges don't bind their last electrons, which only the basis holds in. CCSD(T) is a composite estimate of its basis limit in a vacuum, with ωB97M-V's solvation energy added: Hartree–Fock in quadruple zeta, MP2's correlation extrapolated from triple and quadruple zeta (both by PySCF), and Psi4's DLPNO-CCSD(T) less its local MP2 in triple zeta, with its normal cut-offs, but for a tight one on pairs and looser ones on triples. The bases are jun-cc-pV(n+d)Z for H, B to F and Al to Cl, cc-pwCVnZ for the d block, and aug-cc-pwCVnZ less its highest diffuse shell for the heavier p block, with core potentials from Cu on. The d block's outer cores and the heavier p block's d shells are correlated, and other cores are frozen. On 14 small reactions of ours, the local approximation was 0.014 eV (0.6% of their mean size) from canonical CCSD(T) on average, and at most 0.04 eV (3%), and bound every complex a little too weakly.", "charges_and_bond_orders": "Charges, Wiberg's bond orders (both in intrinsic atomic orbitals) and frontier levels are ωB97M-V's in SMD. Atoms are numbered by their lines in that point's own structure, and angles are in degrees.", "free_energies": "A free energy adds to each method's energy the zero-point and thermal terms of a rigid rotor and harmonic oscillator, with Grimme's free-rotor entropy for soft modes, at 1 mol/L. Each state is the lowest arrangement that was found for it, with no symmetry number or entropy of conformers, so values are for one bond. Changes of conformer and of hydrogen bonds, the moves of protons away from an intermediate's centre or within the reactants' and products' complexes, and a metal's uptake of water are all taken to be fast.", "barriers_and_rates": "The barrier is the largest rise in free energy along the path, from the separate reactants, their complex, or any intermediate that is reached before that rise's top. B3LYP-D4, with estimated thermal terms, judges which minima off the path are so reached. But where such a minimum seemed deep enough to raise the barrier, and its way in lay within about 30 kJ/mol of that top, ωB97M-V at 25 °C settles it for all methods. Every method's barrier is along the path that is lowest by ωB97M-V, which needn't be its own lowest. Rates are Eyring's, with no tunnelling or recrossing. The continuum is that of pure water at 25 °C at every temperature, which is a rough stand-in for a hot or concentrated bath, and its own entropy is counted in the energy. Bringing molecules together costs a gas's entropy here, so a barrier from the separate reactants probably grows too fast with temperature, by roughly 15 kJ/mol in 100 K, and these rates give no reliable activation energy."}, "known_errors": "These calculations missed their check against measurements, in every method. On 31 measured rates of molecules in water, ωB97M-V's barriers are 13 kJ/mol (17%) off on average, which is over a hundredfold in rate. It orders 49 of 53 clearly different pairs of molecules' rates rightly, but its differences are about as far off as the measured ones are large. Against 19 etch rates of Si, Ge and their compounds, each taken as one site's barrier, it's 27 kJ/mol (30%) off, and orders only 16 of 21 clear pairs rightly, so it doesn't predict selectivities. Its 22 activation energies are 30 kJ/mol (51%) too low on average. No molecule tested an oxidation, fluoride's attack on Si, or any bond of Si or Ge but Si–O, and nothing tested HfO₂, ZrO₂, a low-k film or any III–V compound but AlN. For Si–N bonds, ωB97M-V's barriers are 38 kJ/mol (40%) too low on average against six etch rates of silicon nitride, and they wrongly make it faster than silica in dilute HF. Water's own path also runs in such a bath, so a barrier above water's doesn't mean that this etchant slows the step. In our own tests, three new searches in place of the one, with an earlier and less thorough way of following them up, moved 102 barriers by 4 kJ/mol (6%) on average, 13 of them by over 10, and by at most 26. Converging and vibrating the structures again in a triple-zeta basis on every atom moved 21 smaller cases' barriers by 1.2 kJ/mol (1.4%) on average, and by at most 4. The forces leave out the grid's response. Adding it, on a finer grid, moved 34 structures' free energies by 0.3 kJ/mol on average (0.4% of a typical barrier), and by at most 3.", "separate_reactants": {"about": "The zero of every level is the cluster alone at 1 mol/L, and the etchant together with its waters at 1 mol/L, each in the continuum.", "cluster": {"centre": "Si2", "centre's_charge": 1.97, "centre's_neighbours": [{"atoms": "Si2–N5", "group": "NH(Si), which leaves", "length_ang": 1.686, "bond_order": 0.83, "charge": -1.21, "hydrogen_bonds_accepted": 0}, {"atoms": "Si2–N1", "group": "NH₂", "length_ang": 1.676, "bond_order": 0.87, "charge": -1.06, "hydrogen_bonds_accepted": 0, "angle_from_the_leaving_atom": 112}, {"atoms": "Si2–F3", "group": "F", "length_ang": 1.616, "bond_order": 0.62, "charge": -0.59, "hydrogen_bonds_accepted": 0, "angle_from_the_leaving_atom": 107}, {"atoms": "Si2–F4", "group": "F", "length_ang": 1.615, "bond_order": 0.62, "charge": -0.59, "hydrogen_bonds_accepted": 0, "angle_from_the_leaving_atom": 114}], "highest_filled_eV": -10.246, "lowest_empty_eV": 0.798}, "etchant_with_its_waters": {"molecules": "H₃O⁺ + 3 H₂O", "highest_filled_eV": -12.24, "imaginary_modes_counted_as_real_per_cm": ["30i"]}}, "mechanism": "associative: the centre takes a new group, and the bond breaks afterwards", "lowest_path_found": [{"point": "the reactants' complex", "molecules": "Si₂H₇N₂F₂⁺ + 4 H₂O", "free_energy_at_25_C_kJ_per_mol": {"ωB97M-V": 30.9, "PBE0-D3(BJ)": 24.3, "r²SCAN-D4": 27.4, "LC-ωPBE-D3(BJ)": 31.8, "CCSD(T)": 28.8, "ωB97M-V in C-PCM": 25.3}, "energy_without_thermal_terms_by_ωB97M-V_kJ_per_mol": -38.0, "centre": "Si2", "centre's_charge": 2.02, "centre's_neighbours": [{"atoms": "Si2–N5", "group": "NH(Si), which leaves", "length_ang": 1.658, "bond_order": 0.9, "charge": -1.22, "hydrogen_bonds_accepted": 0}, {"atoms": "Si2–N1", "group": "NH₃", "length_ang": 1.781, "bond_order": 0.62, "charge": -0.84, "hydrogen_bonds_accepted": 0, "angle_from_the_leaving_atom": 111}, {"atoms": "Si2–F3", "group": "F", "length_ang": 1.591, "bond_order": 0.67, "charge": -0.56, "hydrogen_bonds_accepted": 0, "angle_from_the_leaving_atom": 112}, {"atoms": "Si2–F4", "group": "F", "length_ang": 1.595, "bond_order": 0.66, "charge": -0.56, "hydrogen_bonds_accepted": 0, "angle_from_the_leaving_atom": 116}]}, {"point": "saddle 1", "what": "Between the two ends of its descents, Si2–O9 forms.", "unstable_mode_per_cm": "107i", "that_mode_mostly_changes": ["Si2–O9"], "free_energy_at_25_C_kJ_per_mol": {"ωB97M-V": 37.6, "PBE0-D3(BJ)": 38.4, "r²SCAN-D4": 37.6, "LC-ωPBE-D3(BJ)": 40.7, "CCSD(T)": 35.1, "ωB97M-V in C-PCM": 34.5}, "energy_without_thermal_terms_by_ωB97M-V_kJ_per_mol": -23.9, "centre": "Si2", "centre's_charge": 2.02, "centre's_neighbours": [{"atoms": "Si2–N5", "group": "NH(Si), which leaves", "length_ang": 1.662, "bond_order": 0.9, "charge": -1.2, "hydrogen_bonds_accepted": 0}, {"atoms": "Si2–N1", "group": "NH₃", "length_ang": 1.793, "bond_order": 0.6, "charge": -0.82, "hydrogen_bonds_accepted": 0, "angle_from_the_leaving_atom": 114}, {"atoms": "Si2–F3", "group": "F", "length_ang": 1.59, "bond_order": 0.66, "charge": -0.56, "hydrogen_bonds_accepted": 0, "angle_from_the_leaving_atom": 117}, {"atoms": "Si2–F4", "group": "F", "length_ang": 1.59, "bond_order": 0.67, "charge": -0.56, "hydrogen_bonds_accepted": 0, "angle_from_the_leaving_atom": 111}, {"atoms": "Si2–O9", "group": "OH₂", "length_ang": 3.19, "bond_order": 0, "charge": -0.82, "hydrogen_bonds_accepted": 1, "angle_from_the_leaving_atom": 78}]}, {"point": "intermediate 1", "what": "an adduct", "molecules": "Si₂H₉N₂OF₂⁺ + 3 H₂O", "free_energy_at_25_C_kJ_per_mol": {"ωB97M-V": -9.1, "PBE0-D3(BJ)": -10.6, "r²SCAN-D4": -17.2, "LC-ωPBE-D3(BJ)": -11.4, "CCSD(T)": -8.0, "ωB97M-V in C-PCM": -8.7}, "energy_without_thermal_terms_by_ωB97M-V_kJ_per_mol": -83.8, "centre": "Si2", "centre's_charge": 1.93, "centre's_neighbours": [{"atoms": "Si2–N5", "group": "NH(Si), which leaves", "length_ang": 1.706, "bond_order": 0.81, "charge": -1.19, "hydrogen_bonds_accepted": 0}, {"atoms": "Si2–N1", "group": "NH₃", "length_ang": 1.937, "bond_order": 0.47, "charge": -0.78, "hydrogen_bonds_accepted": 0, "angle_from_the_leaving_atom": 92}, {"atoms": "Si2–F3", "group": "F", "length_ang": 1.68, "bond_order": 0.52, "charge": -0.62, "hydrogen_bonds_accepted": 0, "angle_from_the_leaving_atom": 93}, {"atoms": "Si2–F4", "group": "F", "length_ang": 1.637, "bond_order": 0.59, "charge": -0.6, "hydrogen_bonds_accepted": 0, "angle_from_the_leaving_atom": 123}, {"atoms": "Si2–O10", "group": "OH₂", "length_ang": 1.721, "bond_order": 0.58, "charge": -0.74, "hydrogen_bonds_accepted": 0, "angle_from_the_leaving_atom": 123}]}, {"point": "saddle 2", "what": "Between the two ends of its descents, H24 moves from O10 to O7.", "unstable_mode_per_cm": "479i", "that_mode_mostly_changes": ["O7–H24", "O10–H24"], "free_energy_at_25_C_kJ_per_mol": {"ωB97M-V": -10.5, "PBE0-D3(BJ)": -13.0, "r²SCAN-D4": -20.4, "LC-ωPBE-D3(BJ)": -13.5, "CCSD(T)": -8.1, "ωB97M-V in C-PCM": -8.1}, "energy_without_thermal_terms_by_ωB97M-V_kJ_per_mol": -81.3, "note": "By ωB97M-V, with the thermal terms, it lies under a neighbouring minimum, and so is no barrier from that side.", "centre": "Si2", "centre's_charge": 1.92, "centre's_neighbours": [{"atoms": "Si2–N5", "group": "NH(Si), which leaves", "length_ang": 1.71, "bond_order": 0.8, "charge": -1.19, "hydrogen_bonds_accepted": 0}, {"atoms": "Si2–N1", "group": "NH₃", "length_ang": 1.946, "bond_order": 0.46, "charge": -0.78, "hydrogen_bonds_accepted": 0, "angle_from_the_leaving_atom": 92}, {"atoms": "Si2–F3", "group": "F", "length_ang": 1.686, "bond_order": 0.52, "charge": -0.62, "hydrogen_bonds_accepted": 0, "angle_from_the_leaving_atom": 93}, {"atoms": "Si2–F4", "group": "F", "length_ang": 1.639, "bond_order": 0.59, "charge": -0.6, "hydrogen_bonds_accepted": 0, "angle_from_the_leaving_atom": 122}, {"atoms": "Si2–O10", "group": "OH₂", "length_ang": 1.705, "bond_order": 0.61, "charge": -0.78, "hydrogen_bonds_accepted": 0, "angle_from_the_leaving_atom": 124}], "other_changing_bonds": [{"atoms": "O7–H24", "length_ang": 1.238, "bond_order": 0.39}, {"atoms": "O10–H24", "length_ang": 1.178, "bond_order": 0.44}]}, {"point": "intermediate 2", "what": "an adduct", "molecules": "Si₂H₈N₂OF₂ + H₃O⁺ + 2 H₂O", "free_energy_at_25_C_kJ_per_mol": {"ωB97M-V": -9.2, "PBE0-D3(BJ)": -14.3, "r²SCAN-D4": -20.6, "LC-ωPBE-D3(BJ)": -13.4, "CCSD(T)": -4.6, "ωB97M-V in C-PCM": -1.2}, "energy_without_thermal_terms_by_ωB97M-V_kJ_per_mol": -94.4, "centre": "Si2", "centre's_charge": 1.92, "centre's_neighbours": [{"atoms": "Si2–N5", "group": "NH(Si), which leaves", "length_ang": 1.733, "bond_order": 0.74, "charge": -1.18, "hydrogen_bonds_accepted": 1}, {"atoms": "Si2–N1", "group": "NH₃", "length_ang": 1.959, "bond_order": 0.44, "charge": -0.77, "hydrogen_bonds_accepted": 0, "angle_from_the_leaving_atom": 91}, {"atoms": "Si2–F3", "group": "F", "length_ang": 1.694, "bond_order": 0.52, "charge": -0.62, "hydrogen_bonds_accepted": 0, "angle_from_the_leaving_atom": 92}, {"atoms": "Si2–F4", "group": "F", "length_ang": 1.639, "bond_order": 0.59, "charge": -0.6, "hydrogen_bonds_accepted": 0, "angle_from_the_leaving_atom": 120}, {"atoms": "Si2–O9", "group": "OH", "length_ang": 1.673, "bond_order": 0.69, "charge": -0.87, "hydrogen_bonds_accepted": 1, "angle_from_the_leaving_atom": 124}]}, {"point": "saddle 3", "what": "Between the two ends of its descents, H24 moves from O8 to O10 and H25 moves from O10 to N5.", "unstable_mode_per_cm": "934i", "that_mode_mostly_changes": ["N5–H25", "O10–H25"], "free_energy_at_25_C_kJ_per_mol": {"ωB97M-V": -0.1, "PBE0-D3(BJ)": -8.3, "r²SCAN-D4": -15.0, "LC-ωPBE-D3(BJ)": -6.5, "CCSD(T)": 3.7, "ωB97M-V in C-PCM": 2.8}, "energy_without_thermal_terms_by_ωB97M-V_kJ_per_mol": -78.9, "centre": "Si2", "centre's_charge": 1.94, "centre's_neighbours": [{"atoms": "Si2–N5", "group": "NH(Si), which leaves", "length_ang": 1.788, "bond_order": 0.64, "charge": -1.08, "hydrogen_bonds_accepted": 1}, {"atoms": "Si2–N1", "group": "NH₃", "length_ang": 1.946, "bond_order": 0.45, "charge": -0.77, "hydrogen_bonds_accepted": 0, "angle_from_the_leaving_atom": 90}, {"atoms": "Si2–F3", "group": "F", "length_ang": 1.684, "bond_order": 0.53, "charge": -0.61, "hydrogen_bonds_accepted": 0, "angle_from_the_leaving_atom": 91}, {"atoms": "Si2–F4", "group": "F", "length_ang": 1.629, "bond_order": 0.61, "charge": -0.59, "hydrogen_bonds_accepted": 0, "angle_from_the_leaving_atom": 117}, {"atoms": "Si2–O9", "group": "OH", "length_ang": 1.658, "bond_order": 0.73, "charge": -0.87, "hydrogen_bonds_accepted": 1, "angle_from_the_leaving_atom": 121}], "other_changing_bonds": [{"atoms": "N5–H25", "length_ang": 1.319, "bond_order": 0.4}, {"atoms": "O8–H24", "length_ang": 1.549, "bond_order": 0.18}, {"atoms": "O10–H24", "length_ang": 1.026, "bond_order": 0.65}, {"atoms": "O10–H25", "length_ang": 1.204, "bond_order": 0.43}]}, {"point": "intermediate 3", "what": "an adduct", "molecules": "Si₂H₉N₂OF₂⁺ + 3 H₂O", "free_energy_at_25_C_kJ_per_mol": {"ωB97M-V": -36.8, "PBE0-D3(BJ)": -34.8, "r²SCAN-D4": -40.7, "LC-ωPBE-D3(BJ)": -36.0, "CCSD(T)": -39.2, "ωB97M-V in C-PCM": -40.8}, "energy_without_thermal_terms_by_ωB97M-V_kJ_per_mol": -119.1, "centre": "Si2", "centre's_charge": 1.95, "centre's_neighbours": [{"atoms": "Si2–N5", "group": "NH₂(Si), which leaves", "length_ang": 1.909, "bond_order": 0.5, "charge": -0.95, "hydrogen_bonds_accepted": 0}, {"atoms": "Si2–N1", "group": "NH₃", "length_ang": 1.921, "bond_order": 0.48, "charge": -0.77, "hydrogen_bonds_accepted": 0, "angle_from_the_leaving_atom": 174}, {"atoms": "Si2–F3", "group": "F", "length_ang": 1.629, "bond_order": 0.59, "charge": -0.59, "hydrogen_bonds_accepted": 0, "angle_from_the_leaving_atom": 90}, {"atoms": "Si2–F4", "group": "F", "length_ang": 1.634, "bond_order": 0.58, "charge": -0.59, "hydrogen_bonds_accepted": 0, "angle_from_the_leaving_atom": 88}, {"atoms": "Si2–O9", "group": "OH", "length_ang": 1.624, "bond_order": 0.8, "charge": -0.92, "hydrogen_bonds_accepted": 0, "angle_from_the_leaving_atom": 96}]}, {"point": "saddle 4", "what": "Between the two ends of its descents, Si2–O8 forms.", "unstable_mode_per_cm": "80i", "that_mode_mostly_changes": ["Si2–O8"], "free_energy_at_25_C_kJ_per_mol": {"ωB97M-V": -17.8, "PBE0-D3(BJ)": -8.6, "r²SCAN-D4": -18.7, "LC-ωPBE-D3(BJ)": -13.9, "CCSD(T)": -17.1, "ωB97M-V in C-PCM": -24.4}, "energy_without_thermal_terms_by_ωB97M-V_kJ_per_mol": -101.5, "centre": "Si2", "centre's_charge": 1.93, "centre's_neighbours": [{"atoms": "Si2–N5", "group": "NH₂(Si), which leaves", "length_ang": 1.934, "bond_order": 0.48, "charge": -0.93, "hydrogen_bonds_accepted": 0}, {"atoms": "Si2–N1", "group": "NH₃", "length_ang": 1.91, "bond_order": 0.49, "charge": -0.76, "hydrogen_bonds_accepted": 0, "angle_from_the_leaving_atom": 174}, {"atoms": "Si2–F3", "group": "F", "length_ang": 1.64, "bond_order": 0.58, "charge": -0.6, "hydrogen_bonds_accepted": 0, "angle_from_the_leaving_atom": 88}, {"atoms": "Si2–F4", "group": "F", "length_ang": 1.633, "bond_order": 0.58, "charge": -0.6, "hydrogen_bonds_accepted": 0, "angle_from_the_leaving_atom": 92}, {"atoms": "Si2–O8", "group": "OH₂", "length_ang": 2.777, "bond_order": 0.08, "charge": -0.79, "hydrogen_bonds_accepted": 0, "angle_from_the_leaving_atom": 83}, {"atoms": "Si2–O10", "group": "OH", "length_ang": 1.635, "bond_order": 0.77, "charge": -0.93, "hydrogen_bonds_accepted": 0, "angle_from_the_leaving_atom": 94}]}, {"point": "intermediate 4", "what": "an adduct", "molecules": "Si₂H₁₁N₂O₂F₂⁺ + 2 H₂O", "free_energy_at_25_C_kJ_per_mol": {"ωB97M-V": -46.5, "PBE0-D3(BJ)": -42.9, "r²SCAN-D4": -51.9, "LC-ωPBE-D3(BJ)": -50.7, "CCSD(T)": -41.5, "ωB97M-V in C-PCM": -48.9}, "energy_without_thermal_terms_by_ωB97M-V_kJ_per_mol": -137.8, "centre": "Si2", "centre's_charge": 1.9, "centre's_neighbours": [{"atoms": "Si2–N5", "group": "NH₂(Si), which leaves", "length_ang": 1.947, "bond_order": 0.46, "charge": -0.93, "hydrogen_bonds_accepted": 0}, {"atoms": "Si2–N1", "group": "NH₃", "length_ang": 1.929, "bond_order": 0.47, "charge": -0.76, "hydrogen_bonds_accepted": 0, "angle_from_the_leaving_atom": 176}, {"atoms": "Si2–F3", "group": "F", "length_ang": 1.685, "bond_order": 0.52, "charge": -0.63, "hydrogen_bonds_accepted": 0, "angle_from_the_leaving_atom": 88}, {"atoms": "Si2–F4", "group": "F", "length_ang": 1.679, "bond_order": 0.53, "charge": -0.63, "hydrogen_bonds_accepted": 0, "angle_from_the_leaving_atom": 91}, {"atoms": "Si2–O8", "group": "OH₂", "length_ang": 1.836, "bond_order": 0.44, "charge": -0.71, "hydrogen_bonds_accepted": 0, "angle_from_the_leaving_atom": 88}, {"atoms": "Si2–O10", "group": "OH", "length_ang": 1.718, "bond_order": 0.59, "charge": -0.89, "hydrogen_bonds_accepted": 1, "angle_from_the_leaving_atom": 92}]}, {"point": "saddle 5", "what": "Between the two ends of its descents, Si2–N5 breaks and H25 moves from O9 to O10.", "unstable_mode_per_cm": "101i", "that_mode_mostly_changes": ["Si2–N5"], "free_energy_at_25_C_kJ_per_mol": {"ωB97M-V": -4.0, "PBE0-D3(BJ)": -1.3, "r²SCAN-D4": -14.0, "LC-ωPBE-D3(BJ)": -2.8, "CCSD(T)": 2.6, "ωB97M-V in C-PCM": -3.1}, "energy_without_thermal_terms_by_ωB97M-V_kJ_per_mol": -87.1, "centre": "Si2", "centre's_charge": 1.96, "centre's_neighbours": [{"atoms": "Si2–N5", "group": "NH₂(Si), which leaves", "length_ang": 3.06, "bond_order": 0.05, "charge": -1.02, "hydrogen_bonds_accepted": 0}, {"atoms": "Si2–N1", "group": "NH₃", "length_ang": 1.892, "bond_order": 0.51, "charge": -0.76, "hydrogen_bonds_accepted": 0, "angle_from_the_leaving_atom": 71}, {"atoms": "Si2–F3", "group": "F", "length_ang": 1.664, "bond_order": 0.53, "charge": -0.62, "hydrogen_bonds_accepted": 0, "angle_from_the_leaving_atom": 82}, {"atoms": "Si2–F4", "group": "F", "length_ang": 1.675, "bond_order": 0.54, "charge": -0.63, "hydrogen_bonds_accepted": 0, "angle_from_the_leaving_atom": 82}, {"atoms": "Si2–O7", "group": "OH", "length_ang": 1.666, "bond_order": 0.69, "charge": -0.89, "hydrogen_bonds_accepted": 1, "angle_from_the_leaving_atom": 175}, {"atoms": "Si2–O9", "group": "OH", "length_ang": 1.705, "bond_order": 0.65, "charge": -0.83, "hydrogen_bonds_accepted": 1, "angle_from_the_leaving_atom": 75}], "other_changing_bonds": [{"atoms": "O9–H25", "length_ang": 1.488, "bond_order": 0.2}, {"atoms": "O10–H25", "length_ang": 1.044, "bond_order": 0.62}]}, {"point": "the products' complex", "molecules": "SiH₅NO₂F₂ + SiH₆N⁺ + 2 H₂O", "free_energy_at_25_C_kJ_per_mol": {"ωB97M-V": -75.2, "PBE0-D3(BJ)": -75.1, "r²SCAN-D4": -80.1, "LC-ωPBE-D3(BJ)": -76.3, "CCSD(T)": -75.7, "ωB97M-V in C-PCM": -82.9}, "energy_without_thermal_terms_by_ωB97M-V_kJ_per_mol": -162.2, "centre": "Si2", "centre's_charge": 1.97, "centre's_neighbours": [{"atoms": "Si2–N5", "group": "NH₃(Si), which leaves", "length_ang": 3.95, "bond_order": 0, "charge": -0.79, "hydrogen_bonds_accepted": 0}, {"atoms": "Si2–N1", "group": "NH₃", "length_ang": 1.933, "bond_order": 0.45, "charge": -0.78, "hydrogen_bonds_accepted": 0}, {"atoms": "Si2–F3", "group": "F", "length_ang": 1.688, "bond_order": 0.54, "charge": -0.63, "hydrogen_bonds_accepted": 0}, {"atoms": "Si2–F4", "group": "F", "length_ang": 1.636, "bond_order": 0.59, "charge": -0.6, "hydrogen_bonds_accepted": 0}, {"atoms": "Si2–O7", "group": "OH", "length_ang": 1.668, "bond_order": 0.7, "charge": -0.89, "hydrogen_bonds_accepted": 1}, {"atoms": "Si2–O9", "group": "OH", "length_ang": 1.665, "bond_order": 0.7, "charge": -0.89, "hydrogen_bonds_accepted": 1}]}], "another_path": {"mechanism": "associative: the centre takes a new group, and the bond breaks afterwards", "points": ["the reactants' complex", "saddle 1", "intermediate 1", "saddle 2", "intermediate 2", "saddle 3", "intermediate 3", "saddle 4", "intermediate 4", {"point": "saddle 6", "what": "Between the two ends of its descents, H25 moves from O10 to O7.", "unstable_mode_per_cm": "148i", "that_mode_mostly_changes": ["O10–H25", "O7–H25"], "free_energy_at_25_C_kJ_per_mol": {"ωB97M-V": -40.8, "PBE0-D3(BJ)": -41.2, "r²SCAN-D4": -52.0, "LC-ωPBE-D3(BJ)": -47.3, "CCSD(T)": -32.8, "ωB97M-V in C-PCM": -42.6}, "energy_without_thermal_terms_by_ωB97M-V_kJ_per_mol": -128.1, "centre": "Si2", "centre's_charge": 1.89, "centre's_neighbours": [{"atoms": "Si2–N5", "group": "NH₂(Si), which leaves", "length_ang": 1.961, "bond_order": 0.44, "charge": -0.93, "hydrogen_bonds_accepted": 0}, {"atoms": "Si2–N1", "group": "NH₃", "length_ang": 1.937, "bond_order": 0.46, "charge": -0.76, "hydrogen_bonds_accepted": 0, "angle_from_the_leaving_atom": 176}, {"atoms": "Si2–F3", "group": "F", "length_ang": 1.694, "bond_order": 0.52, "charge": -0.64, "hydrogen_bonds_accepted": 0, "angle_from_the_leaving_atom": 89}, {"atoms": "Si2–F4", "group": "F", "length_ang": 1.699, "bond_order": 0.51, "charge": -0.64, "hydrogen_bonds_accepted": 0, "angle_from_the_leaving_atom": 88}, {"atoms": "Si2–O8", "group": "OH", "length_ang": 1.725, "bond_order": 0.59, "charge": -0.9, "hydrogen_bonds_accepted": 1, "angle_from_the_leaving_atom": 91}, {"atoms": "Si2–O10", "group": "OH", "length_ang": 1.779, "bond_order": 0.5, "charge": -0.8, "hydrogen_bonds_accepted": 1, "angle_from_the_leaving_atom": 91}], "other_changing_bonds": [{"atoms": "O7–H25", "length_ang": 1.139, "bond_order": 0.49}, {"atoms": "O10–H25", "length_ang": 1.284, "bond_order": 0.34}], "other_imaginary_modes_counted_as_real_per_cm": ["34i"]}, {"point": "intermediate 5", "what": "an adduct", "molecules": "Si₂H₁₀N₂O₂F₂ + H₃O⁺ + H₂O", "free_energy_at_25_C_kJ_per_mol": {"ωB97M-V": -41.8, "PBE0-D3(BJ)": -42.0, "r²SCAN-D4": -52.9, "LC-ωPBE-D3(BJ)": -48.1, "CCSD(T)": -33.8, "ωB97M-V in C-PCM": -43.4}, "energy_without_thermal_terms_by_ωB97M-V_kJ_per_mol": -128.7, "centre": "Si2", "centre's_charge": 1.89, "centre's_neighbours": [{"atoms": "Si2–N5", "group": "NH₂(Si), which leaves", "length_ang": 1.963, "bond_order": 0.44, "charge": -0.93, "hydrogen_bonds_accepted": 0}, {"atoms": "Si2–N1", "group": "NH₃", "length_ang": 1.937, "bond_order": 0.46, "charge": -0.76, "hydrogen_bonds_accepted": 0, "angle_from_the_leaving_atom": 176}, {"atoms": "Si2–F3", "group": "F", "length_ang": 1.7, "bond_order": 0.51, "charge": -0.64, "hydrogen_bonds_accepted": 0, "angle_from_the_leaving_atom": 88}, {"atoms": "Si2–F4", "group": "F", "length_ang": 1.696, "bond_order": 0.52, "charge": -0.64, "hydrogen_bonds_accepted": 0, "angle_from_the_leaving_atom": 88}, {"atoms": "Si2–O8", "group": "OH", "length_ang": 1.773, "bond_order": 0.51, "charge": -0.81, "hydrogen_bonds_accepted": 1, "angle_from_the_leaving_atom": 91}, {"atoms": "Si2–O10", "group": "OH", "length_ang": 1.726, "bond_order": 0.59, "charge": -0.9, "hydrogen_bonds_accepted": 1, "angle_from_the_leaving_atom": 91}]}, {"point": "saddle 7", "what": "Between the two ends of its descents, Si2–N5 breaks.", "unstable_mode_per_cm": "67i", "that_mode_mostly_changes": ["Si2–N5"], "free_energy_at_25_C_kJ_per_mol": {"ωB97M-V": -3.7, "PBE0-D3(BJ)": -1.4, "r²SCAN-D4": -13.6, "LC-ωPBE-D3(BJ)": -3.3, "CCSD(T)": 4.6, "ωB97M-V in C-PCM": 4.8}, "energy_without_thermal_terms_by_ωB97M-V_kJ_per_mol": -88.0, "centre": "Si2", "centre's_charge": 1.95, "centre's_neighbours": [{"atoms": "Si2–N5", "group": "NH₂(Si), which leaves", "length_ang": 2.959, "bond_order": 0.07, "charge": -1.01, "hydrogen_bonds_accepted": 0}, {"atoms": "Si2–N1", "group": "NH₃", "length_ang": 1.922, "bond_order": 0.46, "charge": -0.76, "hydrogen_bonds_accepted": 0, "angle_from_the_leaving_atom": 84}, {"atoms": "Si2–F3", "group": "F", "length_ang": 1.647, "bond_order": 0.58, "charge": -0.6, "hydrogen_bonds_accepted": 0, "angle_from_the_leaving_atom": 69}, {"atoms": "Si2–F4", "group": "F", "length_ang": 1.67, "bond_order": 0.56, "charge": -0.62, "hydrogen_bonds_accepted": 0, "angle_from_the_leaving_atom": 86}, {"atoms": "Si2–O8", "group": "OH", "length_ang": 1.702, "bond_order": 0.63, "charge": -0.84, "hydrogen_bonds_accepted": 1, "angle_from_the_leaving_atom": 76}, {"atoms": "Si2–O10", "group": "OH", "length_ang": 1.674, "bond_order": 0.68, "charge": -0.89, "hydrogen_bonds_accepted": 1, "angle_from_the_leaving_atom": 173}]}, "the products' complex"]}, "net_reaction": {"about": "That bond's reaction with the neutral reagent, between separate molecules in the continuum with no explicit water, each at 1 mol/L but for water, which is pure. Against eight measured equilibria, ωB97M-V's net reactions are 28 kJ/mol (109%) too favourable for the four in which HF replaces a borate's OH, and 6 (47%) off on average for the rest.", "smiles": "N[Si](F)(F)N[SiH3] + O >> N[SiH3] + N[Si](O)(F)F", "free_energy_at_25_C_kJ_per_mol": {"ωB97M-V": -32.6, "PBE0-D3(BJ)": -29.9, "r²SCAN-D4": -35.5, "LC-ωPBE-D3(BJ)": -28.6, "CCSD(T)": -31.8, "ωB97M-V in C-PCM": -37.2}, "energy_without_thermal_terms_by_ωB97M-V_kJ_per_mol": -17.5}, "other_saddles_or_held_points": {"about": "These are the structures' own B3LYP-D4 energies, with no thermal terms, above the reactants' complex. None is on the paths above.", "list": [{"between": ["intermediate 3", "an adduct"], "is_a_saddle": true, "energy_kJ_per_mol": -15.0, "changing_bonds_ang": ["N–H 1.66", "O–H 1.27", "O–H 1.03", "O–H 1.16"]}, {"between": ["the products' complex", "intermediate 3"], "is_a_saddle": true, "energy_kJ_per_mol": -7.2, "changing_bonds_ang": ["Si–N 3.09"]}, {"between": ["an adduct", "an adduct"], "is_a_saddle": true, "energy_kJ_per_mol": 4.7, "changing_bonds_ang": ["O–H 1.17", "O–H 1.25"]}, {"between": ["the reactants' complex", "intermediate 2"], "is_a_saddle": true, "energy_kJ_per_mol": 27.6, "changing_bonds_ang": ["Si–O 2.90"]}, {"between": ["the reactants' complex", "an adduct"], "is_a_saddle": true, "energy_kJ_per_mol": 35.1, "changing_bonds_ang": ["Si–O 2.82"]}, {"between": ["an adduct", "an adduct"], "is_a_saddle": true, "energy_kJ_per_mol": 36.4, "changing_bonds_ang": ["N–H 1.33", "O–H 1.19"]}, {"between": ["the reactants' complex", "an adduct"], "is_a_saddle": true, "energy_kJ_per_mol": 39.2, "changing_bonds_ang": ["Si–O 3.16"]}]}, "starts_in_the_search": 9615, "series": ["Si–NHSiH₃, with NH₂ or F on the centre, in which what changes is the number of F groups on the centre", "Si(NH₂)F₂–NHSiH₃ with each etchant"], "structures_ang": {"the separate cluster": ["N 0.248 1.161 1.427", "Si 1.192 0.328 0.321", "F 2.471 -0.463 0.915", "F 1.914 1.456 -0.581", "N 0.290 -0.795 -0.556", "Si -1.391 -0.720 -1.014", "H 0.493 2.091 1.761", "H -0.384 0.680 2.063", "H 0.787 -1.632 -0.867", "H -2.291 -1.127 0.095", "H -1.588 -1.644 -2.155", "H -1.741 0.665 -1.408"], "the reactants' complex": ["N 1.327 -1.162 -1.167", "Si -0.258 -0.850 -1.915", "F 0.013 -0.028 -3.250", "F -0.736 -2.295 -2.392", "N -1.270 -0.047 -0.875", "Si -2.302 1.351 -1.082", "O 0.428 1.716 1.896", "O -0.844 -0.729 1.935", "O 0.864 -2.667 1.088", "O 2.275 1.189 -0.113", "H 2.002 -1.616 -1.798", "H 1.233 -1.790 -0.310", "H -1.252 -0.400 0.101", "H -3.703 1.006 -0.746", "H -1.852 2.442 -0.184", "H -2.205 1.775 -2.496", "H -0.213 2.395 1.628", "H 1.630 1.439 0.590", "H 0.831 2.060 2.710", "H -0.407 0.146 2.063", "H -1.492 -0.815 2.650", "H 1.629 -2.773 1.675", "H 0.267 -2.021 1.542", "H 2.274 1.932 -0.736", "H 1.762 -0.258 -0.813"], "saddle 1": ["N 1.740 -0.202 -0.194", "Si 0.704 0.437 1.122", "F -0.609 -0.453 1.011", "F 1.424 0.002 2.471", "N 0.492 2.084 1.065", "Si 0.752 3.347 2.259", "O -3.369 -1.815 -0.385", "O 1.057 -2.847 -0.722", "O -0.182 0.874 -1.910", "O -1.164 -1.658 -2.080", "H 1.436 0.261 -1.074", "H 2.744 -0.021 -0.061", "H 0.117 2.422 0.171", "H -0.520 4.064 2.509", "H 1.228 2.687 3.493", "H 1.762 4.309 1.761", "H -4.150 -2.205 -0.807", "H 0.845 -3.398 0.049", "H -3.661 -0.935 -0.099", "H 1.607 -1.238 -0.351", "H 1.659 -3.384 -1.261", "H -1.944 -1.733 -1.483", "H -0.883 1.539 -1.851", "H -0.443 -2.137 -1.620", "H -0.642 0.000 -2.014"], "intermediate 1": ["N -1.626 0.898 -0.493", "Si -0.004 1.147 0.538", "F 1.460 1.433 1.310", "F -0.306 2.753 0.446", "N -0.586 0.162 1.804", "Si 0.260 -0.286 3.257", "O -2.020 -1.932 -1.326", "O 0.071 -0.878 -2.689", "O 3.393 0.256 -0.894", "O 0.865 0.528 -0.813", "H -1.844 -0.090 -0.712", "H -1.602 1.400 -1.387", "H -1.518 -0.241 1.719", "H 1.517 -1.023 2.974", "H 0.594 0.884 4.106", "H -0.652 -1.178 4.017", "H -1.776 -2.650 -0.719", "H -2.434 1.272 0.016", "H -2.833 -2.233 -1.763", "H -0.250 -0.364 -3.447", "H -0.719 -1.362 -2.332", "H 3.843 1.081 -1.142", "H 1.894 0.455 -0.790", "H 0.493 -0.042 -1.640", "H 3.781 0.009 -0.038"], "saddle 2": ["N -1.955 -0.338 0.340", "Si -0.244 -0.222 1.260", "F 1.231 -0.241 2.076", "F -0.968 -1.031 2.488", "N -0.253 1.485 1.161", "Si 0.975 2.570 1.742", "O -0.354 -1.695 -2.197", "O -1.712 0.548 -2.524", "O 2.876 -2.018 0.007", "O 0.401 -1.237 0.052", "H -2.275 -1.307 0.241", "H -1.953 0.069 -0.611", "H -1.043 1.946 0.712", "H 1.165 2.486 3.212", "H 2.291 2.339 1.096", "H 0.519 3.943 1.405", "H 0.419 -1.792 -2.779", "H -2.686 0.148 0.868", "H -0.838 -0.867 -2.486", "H -1.189 1.344 -2.717", "H -2.468 0.585 -3.132", "H 3.171 -2.458 0.822", "H 3.490 -1.275 -0.107", "H 0.026 -1.471 -1.040", "H 1.376 -1.511 0.111"], "intermediate 2": ["N 1.832 -0.361 0.461", "Si 0.507 0.823 1.286", "F -0.613 1.816 2.078", "F 1.708 1.301 2.294", "N 0.269 1.657 -0.214", "Si -0.550 3.198 -0.368", "O -0.274 -3.050 0.663", "O -0.261 -2.366 -1.733", "O -0.306 -0.572 1.722", "O -1.412 -0.130 -1.768", "H 2.639 0.151 0.090", "H 2.205 -1.032 1.141", "H 0.964 1.503 -0.946", "H -0.333 3.643 -1.767", "H -2.005 3.052 -0.132", "H -0.016 4.238 0.545", "H -0.265 -2.176 1.134", "H -0.255 -2.710 -0.728", "H 0.542 -3.504 0.929", "H 1.452 -0.917 -0.313", "H -0.754 -3.003 -2.281", "H -2.295 -0.178 -1.366", "H -1.121 -0.429 2.226", "H -0.765 -1.445 -1.759", "H -0.895 0.488 -1.194"], "saddle 3": ["N 1.778 -0.533 0.439", "Si 0.447 0.539 1.371", "F -0.685 1.457 2.213", "F 1.643 0.999 2.377", "N 0.191 1.515 -0.104", "Si -0.457 3.187 0.024", "O -0.208 -3.276 0.223", "O -0.304 -2.026 -2.176", "O -0.374 -0.880 1.620", "O -1.365 0.257 -1.639", "H 2.594 0.010 0.136", "H 2.139 -1.277 1.046", "H 1.011 1.521 -0.722", "H -0.191 3.806 -1.294", "H -1.910 3.110 0.268", "H 0.237 3.941 1.087", "H -0.322 -2.491 0.804", "H 0.603 -1.950 -2.511", "H -0.982 -3.835 0.391", "H 1.404 -1.000 -0.396", "H -0.238 -2.543 -1.328", "H -2.217 0.077 -1.205", "H -1.206 -0.802 2.112", "H -0.943 -0.652 -1.860", "H -0.645 0.847 -0.874"], "intermediate 3": ["N -3.315 -0.150 -0.696", "Si -1.518 -0.162 -0.020", "F -1.903 1.135 0.888", "F -1.847 -1.628 0.624", "N 0.192 -0.234 0.826", "Si 0.290 -0.685 2.578", "O 1.637 0.485 -2.095", "O 1.846 -1.957 -0.815", "O -0.963 0.021 -1.535", "O 1.786 2.123 0.104", "H -3.478 -0.912 -1.365", "H -4.021 -0.254 0.042", "H 0.678 0.672 0.672", "H 1.533 -0.089 3.109", "H -0.898 -0.143 3.264", "H 0.332 -2.158 2.638", "H 1.867 0.859 -2.958", "H -0.006 0.163 -1.755", "H 2.719 -2.141 -0.438", "H 1.829 1.181 -1.423", "H -3.534 0.721 -1.192", "H 1.395 3.011 0.062", "H 0.781 -0.919 0.299", "H 1.975 -1.176 -1.397", "H 2.622 2.238 0.583"], "saddle 4": ["N -1.623 2.660 0.128", "Si -0.508 1.315 -0.644", "F -1.798 0.898 -1.567", "F 0.300 2.406 -1.553", "N 0.441 -0.165 -1.448", "Si 2.232 0.000 -1.747", "O -0.488 -2.628 2.052", "O -1.959 -0.707 0.587", "O 1.621 -1.123 1.146", "O 0.215 1.134 0.811", "H -2.133 3.208 -0.573", "H -1.086 3.321 0.700", "H -0.018 -0.378 -2.343", "H 2.821 0.810 -0.669", "H 2.339 0.677 -3.054", "H 2.800 -1.360 -1.804", "H -0.553 -3.549 1.750", "H 0.769 0.331 0.998", "H 0.264 -0.995 -0.867", "H -2.330 2.249 0.749", "H -2.506 -1.193 -0.048", "H -1.487 -1.401 1.096", "H 0.969 -1.739 1.555", "H 2.388 -1.109 1.738", "H -0.673 -2.662 3.005"], "intermediate 4": ["N -0.323 2.092 1.246", "Si -0.042 0.183 1.261", "F 1.093 0.406 2.486", "F -1.302 0.004 2.355", "N 0.339 -1.724 1.349", "Si -0.102 -2.743 -0.086", "O -1.187 1.670 -2.257", "O 1.364 0.349 0.092", "O 1.354 0.834 -2.368", "O -1.046 -0.020 -0.119", "H -0.034 2.535 2.124", "H 0.192 2.563 0.496", "H 1.339 -1.840 1.557", "H 0.463 -4.084 0.189", "H 0.522 -2.166 -1.287", "H -1.571 -2.819 -0.157", "H -1.830 1.326 -2.896", "H -1.973 -0.185 0.108", "H -0.133 -2.094 2.184", "H -1.312 2.324 1.107", "H 1.337 0.527 -0.942", "H 2.225 0.611 0.453", "H 0.429 1.163 -2.529", "H 1.440 0.021 -2.891", "H -1.242 1.066 -1.475"], "saddle 5": ["N -2.332 0.423 -0.284", "Si -0.774 -0.644 -0.187", "F 0.010 0.626 -0.923", "F -1.640 -1.592 0.888", "N -0.783 1.291 2.183", "Si 0.272 2.621 1.798", "O -0.861 -1.598 -1.549", "O 1.598 -1.902 -2.784", "O 0.668 -0.973 0.662", "O 2.786 -1.192 -0.694", "H -2.358 1.043 0.536", "H -3.195 -0.131 -0.272", "H -0.353 0.521 2.697", "H -0.383 3.453 0.759", "H 0.580 3.509 2.954", "H 1.546 2.066 1.290", "H 0.662 -1.807 -2.476", "H -1.295 -2.459 -1.450", "H 0.595 -1.662 1.341", "H 1.691 -1.296 -3.537", "H -2.351 1.021 -1.117", "H 3.234 -0.332 -0.789", "H -1.654 1.536 2.660", "H 2.381 -1.463 -1.632", "H 1.958 -1.059 -0.073"], "the products' complex": ["N -2.008 -0.653 0.252", "Si -1.056 -0.349 1.907", "F -0.270 -0.092 3.379", "F -2.431 -0.782 2.680", "N 0.568 1.878 -0.923", "Si 2.294 1.626 -0.378", "O -0.891 1.242 1.434", "O 0.979 -2.346 -1.034", "O -0.002 -1.549 1.439", "O -0.338 -0.345 -2.284", "H -2.334 -1.623 0.182", "H -1.460 -0.471 -0.602", "H 0.252 1.114 -1.579", "H 3.121 1.680 -1.597", "H 2.591 2.721 0.564", "H 2.302 0.301 0.265", "H -0.084 1.819 -0.110", "H -0.484 1.817 2.101", "H 0.616 -2.127 -0.144", "H 0.669 -3.244 -1.221", "H -2.845 -0.063 0.192", "H 0.177 -1.136 -1.976", "H 0.409 2.781 -1.390", "H -0.473 -0.453 -3.237", "H 0.698 -1.747 2.080"], "saddle 6": ["N -0.394 2.173 1.483", "Si -0.001 0.286 1.300", "F 1.053 0.383 2.623", "F -1.301 -0.046 2.341", "N 0.344 -1.644 1.222", "Si -0.240 -2.563 -0.222", "O -0.989 0.974 -2.350", "O 1.271 0.594 0.175", "O 1.553 0.880 -2.456", "O -1.132 0.173 -0.068", "H 0.196 2.620 2.193", "H -0.234 2.679 0.606", "H 1.359 -1.773 1.317", "H 0.314 -3.931 -0.092", "H 0.287 -1.919 -1.437", "H -1.712 -2.610 -0.173", "H -1.430 0.334 -2.935", "H -2.061 0.081 0.192", "H -0.048 -2.065 2.074", "H -1.366 2.349 1.757", "H 2.132 0.705 0.601", "H 1.542 0.722 -1.470", "H 0.019 0.933 -2.554", "H 1.904 0.066 -2.849", "H -1.067 0.600 -1.277"], "intermediate 5": ["N 0.413 -2.376 1.076", "Si -0.134 -0.521 1.186", "F 0.964 -0.298 2.465", "F -1.343 -0.969 2.286", "N -0.687 1.347 1.424", "Si 0.016 2.602 0.329", "O -1.117 -0.201 -2.773", "O 1.154 -0.041 0.064", "O 1.380 -0.268 -2.345", "O -1.192 -0.702 -0.166", "H 1.149 -2.611 1.750", "H -0.367 -3.015 1.258", "H -1.712 1.368 1.347", "H -0.246 2.212 -1.066", "H 1.449 2.735 0.644", "H -0.690 3.866 0.644", "H -1.434 0.695 -2.967", "H -2.079 -0.994 0.087", "H -0.500 1.605 2.401", "H 0.776 -2.611 0.147", "H 2.019 0.084 0.481", "H 1.295 -0.198 -1.232", "H 0.398 -0.236 -2.668", "H 1.739 -1.142 -2.579", "H -1.251 -0.331 -1.791"], "saddle 7": ["N 1.184 -0.468 0.985", "Si 0.015 -1.244 -0.329", "F 1.320 -2.131 -0.802", "F -0.834 -1.760 -1.672", "N 1.692 0.278 -2.234", "Si 1.234 1.935 -2.439", "O -1.772 1.338 1.671", "O -0.721 0.290 -0.401", "O -1.799 -0.775 2.972", "O -0.761 -2.149 0.845", "H 0.690 0.077 1.700", "H 1.725 -1.185 1.479", "H 2.634 0.091 -1.886", "H 2.042 2.692 -3.438", "H 1.383 2.626 -1.135", "H -0.178 1.972 -2.888", "H -1.176 1.992 2.079", "H -1.328 0.996 0.804", "H 1.506 -0.356 -3.012", "H 1.863 0.167 0.553", "H -1.329 0.405 -1.147", "H -1.827 0.478 2.307", "H -2.691 -1.085 3.200", "H -1.465 -1.390 2.268", "H -1.407 -2.794 0.521"]}, "run_times": ["search by a learned potential (OrbMol-v2) plus a model of solvation (25 atoms): 796 s on 32 vCPUs (AMD EPYC).", "convergence of saddles, with the descents to their ends, by B3LYP-D4 in C-PCM water, in PySCF, 14 runs (25 atoms): 234 to 1,581 s each on 8 vCPUs (AMD EPYC).", "relaxation of the lowest candidates by B3LYP-D4 in C-PCM water, in PySCF, 7 runs (25 atoms): 256 to 475 s each on 8 vCPUs (AMD EPYC).", "vibrations by B3LYP-D4 in C-PCM water, in PySCF, 14 runs (25 atoms): 489 to 824 s each on 16 vCPUs (AMD EPYC, Intel Xeon).", "search by a learned potential (OrbMol-v2) plus a model of solvation, 2 runs (12 to 13 atoms): 94 to 310 s each on 16 vCPUs (AMD EPYC).", "relaxation of the lowest candidates by B3LYP-D4 in C-PCM water, in PySCF, 5 runs (3 to 13 atoms): 17 to 123 s each on 4 vCPUs (AMD EPYC).", "vibrations by B3LYP-D4 in C-PCM water, in PySCF, 5 runs (3 to 13 atoms): 7 to 238 s each on 4 vCPUs (AMD EPYC, Intel Xeon).", "search by a learned potential (OrbMol-v2) plus a model of solvation, 3 runs (3 to 8 atoms): 10 to 170 s each on 4 vCPUs (AMD EPYC).", "def2-TZVPD single points in PySCF, in four functionals in SMD water, and in ωB97M-V also in C-PCM and a vacuum, 19 runs (3 to 25 atoms): 18 to 881 s each on 4 vCPUs (AMD EPYC, Intel Xeon)."]}